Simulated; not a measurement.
{"fragment": "SiBr3I", "formula": "SiBr3I", "face": "C49-TiSi₂(021)", "about": "Part of a network of reactions for the thermal atomic layer deposition of TiSi2 on itself. The slab was cut from the crystal at rev-vdW-DF2's lattice (a = 3.537, b = 13.585, c = 3.572 Å), and is 8.6 Å thick, with its lowest 56% of atoms held and Si outermost. In rev-vdW-DF2 it had the lowest surface energy, by only 0.1%, of 34 endings of 9 low-index faces that aren't polar, each in its smallest cell, at chemical potentials midway between those of the film's equilibria with its two neighbouring solids. In rev-vdW-DF2's tests of this slab with Cl, CO and an adatom, a finer k-mesh than the energies' moved an energy of adsorption by up to 0.010 eV (0.7%), a wider cell (where the site was the same) by 0.01 eV (0.8%), and more held layers by 0.04 eV (3.3%), where the percentages are of those energies' mean size. By rev-vdW-DF2's static energies this ending would take up more Si even at the film's Si-poor limit, so a lone fragment here binds to a face that would probably be partly covered. The solid TiSi2 of a cycle's reactions is the usual form, against which this one's static energy is -0.015 eV an atom in rev-vdW-DF2. The film is taken to be this form of the crystal, though it may grow in another, or be amorphous.", "method": "Plane-wave PAW DFT. rev-vdW-DF2 made the structures and vibrations, from starts that learned potentials proposed, and r²SCAN+rVV10, optB88-vdW and RPBE are single points on those structures. optB88-vdW is close kin to rev-vdW-DF2, so their agreement shows little, and RPBE has no dispersion, so it binds large fragments too weakly. A star marks what is adsorbed. Each fragment is alone in its cell on a clean face, where a film that grows is crowded and rough. Energies are electronic, with no zero-point energy unless they say so. The slab is Ti30Si60, with its lowest 50 atoms held, in a cell of 1.36 nm² by 27.5 Å, with a dipole correction. Its k-mesh is 2×2 shifted for structures and 3×3 for energies, which are extrapolated from a Gaussian smearing of 0.2 eV. Each energy had a search for lower electronic states. rev-vdW-DF2's also tested for a magnet, and the other methods have spin only where it found one. Free molecules and solids were relaxed in rev-vdW-DF2 too, in cells and meshes of their own, and each method has one cutoff for them and the slab. Atoms count as bonded within 1.22 times the sum of their covalent radii plus 0.1 Å, and hollows of different stacking aren't told apart. Wavenumbers are with the slab held still, so by the reduced mass the stretch of a bond to one of its atoms is too low, by up to about half where that atom is much the lighter.", "search": "The learned potential PET-MAD relaxed 112 starts, which were made by bringing the free molecule down onto the face, so a form that lies behind a barrier isn't among them. It then tried 96 changes to the lowest. Another learned potential relaxed 144 more starts. DFT relaxed 5 of the proposed structures.", "known_errors": ["Against 9 binding energies of H, O and small molecules on Ru, Rh and Ir, derived from measurements, the mean absolute error was 0.33 eV (29% of the mean size) in rev-vdW-DF2, 0.49 (43%) in r²SCAN+rVV10, 0.33 (29%) in optB88-vdW and 0.29 (25%) in RPBE. In rev-vdW-DF2, all of them were too strong. RPBE's error is mostly that of NH₃ and two alkanes, which it binds too weakly or not at all. In rev-vdW-DF2, 7 differences between them of over 0.2 eV (0.61 on average) were 25% off, and 100% had the right sign. So rev-vdW-DF2 missed our pass mark (0.2 eV and 25%, with differences under 50% off and 85% right in sign). Trends between faces are barely tested. No measured case had a halogen, a precursor or a large ligand, or was on Mo or a compound.", "A random 75 early fragments were searched again, about three times as hard and from another seed. In rev-vdW-DF2 that found a state over 0.1 eV lower (3% of a mean formation energy) in 6 of them, by at most 0.8 eV. The larger ones among them had had about 50 to 65 starts on PET-MAD, where later ones have 112."], "adsorption_energy_eV": {"reaction": "SiBr3I(g) → SiBr3I*", "rev-vdW-DF2": -0.62, "r²SCAN+rVV10": -0.48, "optB88-vdW": -0.7, "RPBE": 0.36, "range": "1.06 eV, 196% of their mean size (0.22 eV without RPBE)", "signs": "differ, but only by RPBE's"}, "formation_energy_eV": {"reaction": "3 HBr(g) + SiH4(g) + HI(g) → SiBr3I* + 4 H2(g)", "rev-vdW-DF2": -3.53, "r²SCAN+rVV10": -3.51, "optB88-vdW": -3.69, "RPBE": -2.19, "range": "1.50 eV, 46% of their mean size (0.18 eV without RPBE)", "signs": "agree"}, "desorption": {"about": "Whole, by detailed balance with an ideal gas, assuming that every collision sticks with no barrier, on 15 sites a nm². It may react sooner. The adsorbate's atoms vibrate harmonically on a rigid slab, with imaginary modes and those under 50 cm⁻¹ raised to that, which understates the entropy of what is loosely bound.", "°C": [200, 300, 400], "rev-vdW-DF2_zero_point_change_on_adsorbing_eV": 0.0, "free_energy_of_adsorption_at_10_Pa_eV": {"rev-vdW-DF2": [0.68, 0.93, 1.19], "r²SCAN+rVV10": [0.82, 1.07, 1.33], "optB88-vdW": [0.6, 0.86, 1.11]}, "log10_rate_constant_per_s": {"rev-vdW-DF2": [10.8, 11.8, 12.4], "r²SCAN+rVV10": [12.3, 13.0, 13.5], "optB88-vdW": [10.0, 11.1, 11.9], "range": [2.3, 1.9, 1.6]}, "unbound_at_this_structure_or_too_weakly_bound_for_a_rate_in": ["RPBE"]}, "in_rev-vdW-DF2": {"bonded": "I to 1 Si and 1 Ti", "bonds_to_the_slab_Å": {"I5–Si(s)": [2.88], "I5–Ti(s)": [2.95]}, "own_bonds_Å": {"Br1–Si2": 2.26, "Si2–Br3": 2.26, "Si2–Br4": 2.24, "Si2–I5": 2.68}, "bader_charge_e": -0.25, "bader_charges_e": {"Br1": -0.6, "Si2": 1.79, "Br3": -0.6, "Br4": -0.61, "I5": -0.23}, "work_function_eV": {"clean": 4.95, "with_it": 4.98}, "d_band_centre_of_the_bonded_atoms_when_clean_eV": 1.01, "largest_move_of_a_slab_atom_Å": 0.21, "wavenumbers_cm-1": "11 16 19 35 36 43 68 72 87 101 107 156 353 400 432", "poses_and_their_eV_above_it_on_the_structures_mesh": [["I to 1 Si and 1 Ti", 0.0], ["no bond to the slab", 0.14]], "structure_Å": "Br1 0.00 0.00 3.23; Si2 -2.23 0.19 3.58; Br3 -2.75 2.37 3.24; Br4 -2.65 -0.30 5.73; I5 -3.58 -1.36 1.87; Ti(s) -2.95 -0.64 -0.92; Si(s) -4.75 -2.72 -0.37"}, "run_times": ["a search for a fragment's poses with the learned potential PET-MAD (95 atoms): 748 s on 16 vCPUs (Intel Xeon).", "relaxations with a learned potential, and not DFT (95 atoms): 16 s on one shared H100.", "rev-vdW-DF2 relaxation of a slab, 6 runs (90 to 95 atoms): 52 to 446 s each on 16 vCPUs (Intel Xeon).", "rev-vdW-DF2 single point on a slab, with a search for lower electronic states, 3 runs (90 to 95 atoms): 22 to 525 s each on 16 vCPUs (AMD EPYC, Intel Xeon).", "r²SCAN+rVV10 single point on a slab, with a search for lower electronic states, 2 runs (90 to 95 atoms): 124 to 317 s each on 16 vCPUs (AMD EPYC, Intel Xeon).", "optB88-vdW single point on a slab, with a search for lower electronic states, 2 runs (90 to 95 atoms): 68 to 76 s each on 16 vCPUs (Intel Xeon).", "RPBE single point on a slab, with a search for lower electronic states, 2 runs (90 to 95 atoms): 33 to 38 s each on 16 vCPUs (AMD EPYC).", "rev-vdW-DF2 force constants of an adsorbate by finite differences in the DFT code (95 atoms): 729 s on 16 vCPUs (Intel Xeon)."]}